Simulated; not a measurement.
{"formula": "Ag2CuAlO4", "space_group": "P2/m", "property": "Bader charges", "method": {"name": "r²SCAN+U (U = 3 eV on Cu), with Bader's analysis of the density", "program": "our DFT code", "known_error": "In our tests on over 100 crystals, our DFT code's and VASP's mean charges of an element differed by 0.01 e in the median, and by about 0.3 e at most, in perchlorates, where our DFT code's match a calculation with all the electrons."}, "notes": ["Sites are numbered by element in the order of the structure's list, and are given only where an element's atoms differ by 0.05 e or more.", "A Bader charge is not an oxidation state: in a salt it's usually smaller, and in an alloy it also counts how the atoms share the space.", "Our own script averages the atoms' charges, and gives any maximum of the density on a bond between two like atoms of a non-metal or metalloid to those atoms.", "The remaining notes are on the crystal's structure and ground state.", "In our tests on ten oxides and oxychlorides of divalent Cu, the gap in r²SCAN with a U missed measured ones by 0.4 eV on average, and was from 1.0 too narrow to 0.4 too wide.", "r²SCAN+U can choose the wrong magnetic order, or give one to a crystal that really has none.", "Where Cu is beyond divalent, the gap and the moments can be false: r²SCAN with a U gave both to LaCuO₃, whose films are paramagnetic metals (Wang et al., arXiv:2504.07369, 2025)."], "structure": {"cell": {"a": 5.069, "b": 2.918, "c": 6.365, "beta": 105.39}, "sites": [["Ag", "1a", 0, 0, 0], ["Ag", "1e", 0.5, 0.5, 0], ["Cu", "1f", 0, 0.5, 0.5], ["Al", "1g", 0.5, 0, 0.5], ["O", "2m", 0.1268, 0, 0.3389], ["O", "2n", 0.3993, 0.5, 0.66]], "relaxed_in": "r²SCAN+U (U = 3 eV on Cu)", "starting_structure": "a calculated one, made by putting other elements into a structure from the Materials Project or the Crystallography Open Database and relaxing it with the learned potential PET-OMat"}, "values": {"mean_charges_e": {"Ag": 0.54, "Cu": 1.4, "Al": 2.58, "O": -1.27}, "charges_of_unlike_sites_e": {"O1": -1.18, "O2": -1.35}, "mean_basin_volumes_Å3": {"Ag": 16.9, "Cu": 7.8, "Al": 3.2, "O": 11.5}}, "ground_state": {"method": "r²SCAN+U", "program": "our DFT code", "energy_above_hull_meV_per_atom": 9, "magnetic_order": "antiferromagnetic"}, "run_times": {"this_property": ["Our DFT code, r²SCAN+U single point with Bader charges (16 atoms, 480 k-points, spin-polarised): 77 s on 16 vCPUs (AMD EPYC)."]}}